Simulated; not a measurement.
{"formula": "ErPt2", "space_group": "Fd-3m", "property": "relaxed structure and ground state", "method": {"name": "r²SCAN0", "program": "our DFT code", "in_general": "The crystal is relaxed with density functional theory in our DFT code, a plane-wave PAW code, using r²SCAN0, a hybrid of r²SCAN with a quarter of exact exchange, with spin. DFT starts from a learned potential's guess (PET-MAD or PET-OMat) where that lies near the starting structure, and from the starting structure too where the guess goes far. A few collinear magnetic orders are tried wherever a moment survives, and the relaxation keeps the starting symmetry unless such an order lowers it. All this is at 0 K, for perfectly ordered crystals, without zero-point energy, spin–orbit coupling, a Hubbard U or long-range dispersion forces. Here r²SCAN relaxes each crystal first and searches its magnetic orders. r²SCAN0 then relaxes it again on a coarser k-mesh, and its energy is corrected to the usual mesh by the change that r²SCAN shows between the two. In HSE06, where we tested it, that leaves an error of about 2 meV per atom in an insulator, and up to 20 in a metal. Where both functionals give a crystal no moments and a gap of over 0.15 eV, and r²SCAN shows that the coarser mesh displaces its structure, that is corrected in the same way.", "caveats": ["Holding 4f in the core can leave false steps in formation energy against La and Lu, which keep it in the valence. We haven't measured them in r²SCAN0. A frozen 4f shell overstates the lanthanides' contraction. In our r²SCAN tests against measured cells, insulators' volumes were typically 2% too large with Pr or Nd and 1 to 2% too small with Dy to Tm, against 0.5% too large with Y, La or Lu.", "Our PAW files hold the 4f electrons of Er in the core, as those of a trivalent ion, so its 4f moments and levels are left out unless a method treats that shell by name."]}, "notes": ["Er is calculated as trivalent, with its 4f electrons held in the core, so their moment and levels are left out. Its PAW file is pslibrary's, regenerated by Quantum ESPRESSO 7.5's atomic code with an added f projector that was set by agreement with VASP.", "Holding 4f in the core can leave false steps in formation energy against La and Lu, which keep it in the valence. We haven't measured them in r²SCAN0. A frozen 4f shell overstates the lanthanides' contraction. In our r²SCAN tests against measured cells, insulators' volumes were typically 2% too large with Pr or Nd and 1 to 2% too small with Dy to Tm, against 0.5% too large with Y, La or Lu.", "r²SCAN0 began from r²SCAN's result, and ran on a coarser k-mesh. Its energy is corrected to the usual mesh by the change that r²SCAN shows between the two, which in a metal leaves it uncertain by 5 to 20 meV per atom."], "structure": {"origin_choice": 2, "cell": {"a": 7.557}, "sites": [["Er", "8a", 0.125, 0.125, 0.125], ["Pt", "16d", 0.5, 0.5, 0.5]], "relaxed_in": "r²SCAN0", "starting_structure": "a measured one from the Crystallography Open Database", "before_relaxation": {"space_group": "Fd-3m", "origin_choice": 2, "cell": {"a": 7.575}, "sites": [["Er", "8a", 0.125, 0.125, 0.125], ["Pt", "16d", 0.5, 0.5, 0.5]]}}, "values": {"volume_Å3_per_atom": 17.98, "density_g_per_cm3": 17.16, "formation_energy_eV_per_atom": -1.295, "band_gap_eV": 0.0, "magnetic_order_without_4f_moments": "none"}, "measured": ["Measured at an unlisted temperature: a = 7.575 Å (Transactions of the Metallurgical Society of AIME 236, 1509, 1966; COD 1524291). The relaxed volume is 0.7% smaller."], "notes_on_the_results": {"notes": ["Relaxed ErPt₂: space group Fd-3m, 6 atoms in the primitive cell, 17.98 Å³ per atom, 17.16 g/cm³", "Neighbours: Er has 12 Pt at 3.13 Å and 4 Er at 3.27 Å. Pt has 6 Pt at 2.67 Å and 6 Er at 3.13 Å [icosahedron].", "Formation energy: −1.295 eV per atom, from hcp Er (space group P6_3/mmc, with weak ferromagnetic 5d moments in r²SCAN0) and fcc Pt (space group Fm-3m, ferromagnetic in the lowest state that our search found in r²SCAN0, unlike the real metal).", "Magnetism: no moments. Er's 4f moment is left out, since its 4f electrons are held in the core. No lower state with moments came from a search in r²SCAN, or from a start with high spins in r²SCAN0.", "r²SCAN had relaxed the crystal to 18.29 Å³ per atom.", "Band gap (r²SCAN0): none, so it is a metal."]}, "run_times": {"this_calculation": ["Our DFT code, r²SCAN single point, 13 runs: from 4 s (6 atoms, 7×7×7 k-mesh, light settings) to 21 s (12 atoms, 256 k-points, spin-polarised, light settings) on 4 vCPUs (Intel Xeon), summing to 1.8 min.", "Our DFT code, r²SCAN single point (12 atoms, 216 k-points, spin-polarised, light settings): 21 s on 16 vCPUs (Intel Xeon).", "Our DFT code, r²SCAN relaxation (6 atoms, 7×7×7 k-mesh, 5 steps): 7 s on 4 vCPUs (Intel Xeon).", "Our DFT code, r²SCAN0 single point, 3 runs (6 atoms, 5×5×5 k-mesh): from 30 s to 63 s (spin-polarised) on 16 vCPUs (Intel Xeon), summing to 2.5 min.", "Our DFT code, r²SCAN0 relaxation (6 atoms, 5×5×5 k-mesh, 5 steps): 2.5 min on 16 vCPUs (AMD EPYC).", "Together these used 94 vCPU-minutes."]}}